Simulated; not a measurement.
{"formula": "Cd2SiAs4", "space_group": "Pnma", "property": "self-trapping of a carrier as a small polaron", "of": {"carrier": "hole"}, "method": {"name": "r²SCAN supercell at one k-point, searched from several distortions in PBEsol, with the carrier's self-interaction avoided by taking its energy from an orbital of the distorted, neutral cell and its forces from a run with a twentieth of it", "program": "VASP 6.6.1, with our DFT code for the permittivities", "known_error": "In 34 cases in oxides and halides, of which only three were free holes, it agreed with measurement on whether a carrier traps itself."}, "notes": ["A starting distortion around a single atom was calculated for As and Cd, and for no other element. The valence-band top is mixed with Cd's 4d levels, which r²SCAN puts too high. That favours a free hole, so a hole that would trap itself may have been missed.", "Only a few of the crystal's bonds and sites were distorted, so a trap elsewhere isn't ruled out."], "structure": {"cell": {"a": 7.279, "b": 7.362, "c": 12.652}, "sites": [["Cd", "8d", 0.0986, 0.0158, 0.13], ["Si", "4c", 0.4187, 0.25, 0.9195], ["As", "4c", 0.1049, 0.25, 0.9625], ["As", "4c", 0.1099, 0.25, 0.4264], ["As", "8d", 0.0389, -0.005, 0.673]], "relaxed_in": "r²SCAN", "starting_structure": "a guess, made by putting other elements into another crystal's structure, and relaxing or resizing it with learned potentials"}, "values": {"trapping_energy_eV": 0.0}, "ground_state": {"method": "r²SCAN", "program": "our DFT code", "energy_above_hull_meV_per_atom": 6, "magnetic_order": "none"}, "notes_on_the_results": {"notes": ["The supercell has 56 atoms, and its images lie 10.4 Å apart. In that cell, at one mean-value k-point, away from Γ, VASP relaxed five starting distortions with PBEsol, in which none bound the hole, and then the likeliest of them with r²SCAN. In r²SCAN, at that k-point, the undistorted cell's highest filled orbital is 76% on As and 24% on Cd, counting only what lies within spheres about the atoms.", "No self-trapped hole was found. From the likeliest starting structure it spread too far to count as localised in both functionals, even when the forces that it exerts on the atoms were artificially increased. So the trapping energy is given as 0. A large polaron, wider than the cell, isn't ruled out.", "The remaining notes are on the crystal's structure and ground state.", "At its size, the gap in r²SCAN is typically 20 to 40% too narrow, by our tests, and can be under half the real one."]}, "run_times": {"this_property": ["Our DFT code, r²SCAN single point (28 atoms, 18 k-points): 19 s on 4 vCPUs (Intel Xeon).", "Our DFT code, r²SCAN DFPT Γ-point phonons, permittivity and Born charges with their ground state (28 atoms, 36 k-points, 144-point k-mesh for the density and further k-points of its own for the field's response): 10 min on 16 vCPUs (Intel Xeon)."]}}